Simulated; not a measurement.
{"formula": "ZnAl2GeN4", "space_group": "I-42m", "property": "vacancy", "of": {"defect": "Zn vacancy", "charge": 0}, "method": {"name": "r²SCAN supercell, relaxed in a fixed cell", "program": "dft", "known_error": "In 25 pure metals the vacancy's energy was 0.3 eV from the measured one on average and up to 1.1 eV off, and five vacancies other than O's in compounds with a gap were 0.2 to 1.1 eV too low; no alloy or metallic compound was checked, and of magnetic compounds only two oxides, whose O vacancies were 0.3 and 0.9 eV too high."}, "notes": ["It is in a supercell of 96 atoms that repeats every 10.4 Å.", "In the compound the chemical potential of Zn is at most its element's, and wherever it is lower, the vacancy costs less by as much.", "Only the neutral defect was calculated, though in a crystal with a gap a charged one may cost less.", "The remaining notes are on the crystal's structure and ground state.", "The gap in r²SCAN is typically 20 to 30% too narrow, by our tests."], "caution": "Some of these results are doubtful; see the notes after them.", "structure": {"cell": {"a": 4.462, "c": 8.725}, "sites": [["Zn", "2a", 0, 0, 0], ["Al", "4d", 0, 0.5, 0.25], ["Ge", "2b", 0, 0, 0.5], ["N", "8i", 0.2334, 0.2334, 0.3693]], "relaxed_in": "r²SCAN", "starting_structure": "a calculated one from the Alexandria database"}, "values": {"formation_energy_with_its_atom_put_in_its_element_eV": 5.44, "the_same_with_no_atom_moved_eV": 5.8, "element_as": "hcp Zn (space group P6_3/mmc)", "change_of_net_moment_muB": 2.0}, "ground_state": {"method": "r²SCAN", "program": "dft", "energy_above_hull_meV_per_atom": 9, "magnetic_order": "none"}, "notes_on_the_results": {"notes": ["Relaxing moves the nearest atoms: 4 N by 0.04 to 0.17 Å outwards.", "The crystal's gap in r²SCAN is 3.37 eV, and the vacancy leaves 1.0 electrons in it, about 0.6 eV above the valence band, and 2.0 empty states in it, about 1.0 eV above the valence band. Further filled levels lie up to about 0.3 eV above the valence band.", "Many real oxides, nitrides and halides trap a hole on one or two anions beside a cation's vacancy, and a functional without exact exchange tends to spread it. So such a vacancy's empty levels may lie much deeper in the gap, and nothing here shows that it is a shallow acceptor.", "A learned potential (PET-OMat) gave DFT its first guess, and found no other low minimum by pushing the atoms around this vacancy. Two further starting structures for DFT had a new bond between two of the vacancy's anions. One of those gave the lowest form, though those anions moved apart again. Also relaxed: the same site from its first guess, 0.09 eV higher (its largest move is N's 0.11 Å and its highest filled level lies about 0.7 eV above the valence band); the same site from a starting structure with bonded anions, 2.85 eV higher (its largest move is N's 0.84 Å, its shortest new contact is N–N at 1.68 Å and its highest filled level lies about 0.7 eV above the valence band)."]}, "run_times": {"this_property": ["The learned potential PET-OMat, relaxations of a supercell with a vacancy (95 atoms, 1 defect position): 71 s on 16 vCPUs (AMD EPYC).", "r²SCAN relaxation in a fixed cell, 6 runs (8 k-points): from 26 s (96 atoms, 4 steps) to 2.5 min (95 atoms, spin-polarised, 12 steps) on 16 vCPUs (AMD EPYC), summing to 7.4 min.", "r²SCAN single point, 15 runs (95 atoms, spin-polarised): from 39 s (8 k-points) to 3.4 min (18 k-points) on 16 vCPUs (AMD EPYC), summing to 17 min.", "r²SCAN single point, 2 runs (8 atoms): 4 s (96 k-points) and 20 s (216 k-points) on 4 vCPUs.", "Together these used 6.8 vCPU-hours.", "Its runs, timed or not, include those on the perfect crystal, but not any shared ones behind its element's energy."]}}